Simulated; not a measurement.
{"formula": "Sr2SnS3", "space_group": "Immm", "property": "Seebeck coefficient against doping and temperature", "of": {"carriers": "holes"}, "method": {"name": "Boltzmann equation at a constant relaxation time, on HSE06's bands with spin–orbit coupling, as our own script fitted them to its levels and r²SCAN's", "program": "The DFT code and BoltzTraP2 26.3.1", "known_error": "In our only tests with gaps over 1 eV in r²SCAN, on three oxides and TiCoSb, whose gaps reach 2.2 eV, it fell short of all 14 measured coefficients, typically by a third."}, "notes": ["BoltzTraP2 interpolated the bands from 698 k-points that symmetry leaves distinct, and misses further points near the edges by about 1 meV.", "Each mass is that of one parabolic band with as many holes and the same conductivity or Seebeck coefficient.", "While one sign of carrier conducts, the coefficient depends on how the relaxation time changes with energy, and not on its length. The second set of values has scattering in proportion to the density of states, which in doped crystals missed measurements by more, nearly always falling short, and sometimes had the wrong sign.", "The highest power factor is sought among the dopings of 10¹⁷ to 10²¹ per cm³ that give the coefficient the carriers' own sign, and leave the Fermi level within 0.5 eV of the gap.", "Doping only moves the Fermi level in the static crystal's bands, which is crude at 10²¹ per cm³. Phonon drag and polarons are left out, and whether the crystal can be so doped or so heated isn't calculated.", "The remaining notes are on the crystal's structure and ground state.", "The gap in r²SCAN+rVV10 is typically 20 to 30% too narrow, by our tests."], "caution": "Some of these results are doubtful; see the notes after them.", "values": {"net_doping_per_cm3": [1e+18, 1e+19, 1e+20, 1e+21], "seebeck_coefficient_microvolt_per_K": {"300 K": [627, 429, 232, 57], "600 K": [686, 487, 289, 90], "900 K": [711, 513, 314, 108]}, "seebeck_coefficient_with_scattering_by_density_of_states_microvolt_per_K": {"300 K": [601, 404, 215, 71], "600 K": [686, 487, 291, 108], "900 K": [721, 522, 324, 124]}, "seebeck_coefficient_by_axis_microvolt_per_K": {"a": {"300 K": [617, 418, 215, 13], "600 K": [651, 453, 252, 51], "900 K": [678, 480, 280, 85]}, "b": {"300 K": [629, 431, 234, 59], "600 K": [688, 489, 291, 91], "900 K": [712, 514, 315, 109]}, "c": {"300 K": [563, 365, 169, 7], "600 K": [621, 423, 224, 42], "900 K": [657, 459, 261, 77]}}, "conductivity_over_relaxation_time_1e18_per_ohm_m_s": {"300 K": [0.071, 0.71, 7.0, 65], "600 K": [0.067, 0.67, 6.6, 61], "900 K": [0.063, 0.63, 6.2, 57]}, "conductivity_over_relaxation_time_by_axis_1e18_per_ohm_m_s": {"a": {"300 K": [0.0056, 0.056, 0.55, 3.0], "600 K": [0.0043, 0.043, 0.41, 2.6], "900 K": [0.0034, 0.034, 0.33, 2.4]}, "b": {"300 K": [0.2, 2.0, 20, 190], "600 K": [0.19, 1.9, 19, 180], "900 K": [0.18, 1.8, 18, 170]}, "c": {"300 K": [0.0058, 0.057, 0.49, 1.6], "600 K": [0.0032, 0.032, 0.29, 1.4], "900 K": [0.0023, 0.023, 0.21, 1.3]}}, "fermi_level_below_the_valence_band_top_eV": {"300 K": [-0.13, -0.07, 0.0, 0.13], "600 K": [-0.3, -0.18, -0.06, 0.12], "900 K": [-0.49, -0.31, -0.13, 0.12]}, "conductivity_mass_in_electron_masses": {"300 K": [0.4, 0.4, 0.4, 0.43], "600 K": [0.42, 0.42, 0.42, 0.46], "900 K": [0.45, 0.45, 0.45, 0.49]}, "seebeck_mass_in_electron_masses": {"300 K": [2.8, 2.8, 2.7, 1.9], "600 K": [2.2, 2.2, 2.2, 1.6], "900 K": [1.8, 1.8, 1.8, 1.3]}, "highest_power_factor_over_relaxation_time_1e10_W_per_m_K2_s": {"300 K": 43, "600 K": 75, "900 K": 90}, "doping_at_that_power_factor_per_cm3": {"300 K": 2e+20, "600 K": 4e+20, "900 K": 4e+20}, "seebeck_coefficient_at_that_power_factor_microvolt_per_K": {"300 K": 166, "600 K": 176, "900 K": 186}, "gap_of_these_bands_eV": 2.03}, "structure": {"cell": {"a": 4.213, "b": 5.943, "c": 12.659}, "sites": [["Sr", "4i", 0, 0, 0.3344], ["Sn", "2a", 0, 0, 0], ["S", "2d", 0.5, 0, 0.5], ["S", "4j", 0.5, 0, 0.1649]], "relaxed_in": "r²SCAN+rVV10", "starting_structure": "a calculated one from the Alexandria database"}, "ground_state": {"method": "r²SCAN+rVV10", "program": "dft", "energy_above_hull_meV_per_atom": 53, "magnetic_order": "none"}, "notes_on_the_results": {"notes": ["The bands are r²SCAN's, corrected by a fit to HSE06's own levels at 61 k-points. Near the edges the fit misses a point that is left out of it by about 3 meV, on average.", "The bands have a gap of 2.03 eV, against a gap of 1.68 eV in r²SCAN with spin–orbit coupling.", "Within 0.3 eV of their top, the valence bands have maxima at the zone-boundary point k = (0, 0.5, 0.5) (2 valleys). Here k is in the reciprocal axes of the conventional cell. Valleys with a barrier of under 15 meV between them count as one.", "The values without an axis are for grains of all orientations side by side. It can conduct under 5% as well along a and along c as it does at best, so the coefficient there is of little use.", "The remaining notes are on the crystal's structure and ground state.", "Another structure of this formula, one from Alexandria in space group C2/c, lies 10 meV per atom below the crystal."]}, "run_times": {"this_property": ["r²SCAN single point, 2 runs (6 atoms): 5 s (64 k-points) and 6 s (243 k-points) on 4 vCPUs (AMD EPYC).", "r²SCAN single point with band energies, 2 runs (6 atoms, 64 k-points): 6 s (bands at 30 k-points) and 9 s (bands at 80 k-points) on 4 vCPUs (AMD EPYC).", "r²SCAN+SOC single point with band energies, 6 runs (6 atoms, 64 k-points): from 9 s (bands at 50 k-points) to 34 s (bands at 159 k-points) on 16 vCPUs, summing to 2.1 min.", "r²SCAN+SOC single point with band energies, 4 runs (6 atoms, 64 k-points): from 12 s (bands at 9 k-points) to 19 s (bands at 8 k-points) on 4 vCPUs (Intel Xeon), summing to 62 s.", "Gaussian-process model of a hybrid's correction to the bands, 3 runs: 2 to 3 s each on 4 vCPUs (Intel Xeon), summing to 7 s.", "HSE06+SOC single point with band energies, 2 runs (6 atoms, 48 k-points, light settings): 34 s (bands at 20 k-points) and 1.7 min (bands at 26 k-points) on 16 vCPUs.", "BoltzTraP2, band interpolation and Boltzmann transport (6 atoms, 4 bands, 698 irreducible k-points): 27 s on 4 vCPUs (Intel Xeon).", "BoltzTraP2, band interpolation and search for valleys (6 atoms, 4 bands, 698 irreducible k-points): 20 s on 4 vCPUs (Intel Xeon).", "Together these used 80 vCPU-minutes."]}}